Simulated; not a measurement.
{"formula": "CdZnTe2", "space_group": "R3m", "property": "point defect", "of": {"defect": "Te on Zn's site"}, "method": {"name": "r²SCAN+rVV10 supercell at one k-point, searched from several starting structures in PBEsol, corrected for its size, and set against HSE06's band edges", "program": "VASP 6.6.1, with our DFT code for the band edges and the permittivity, and pydefect 0.10.1 for the correction", "known_error": "This sort of defect wasn't checked systematically, but donors' levels deeper than 0.1 eV were 0.4 eV from measured ones on average, and anion vacancies' 0.6 eV; formation energies were 0.5 eV off for Schottky and Frenkel pairs, nearly all in halides, and a like calculation of neutral oxygen vacancies was 0.8 eV off."}, "notes": ["Charges from +4 to −2 were calculated, in a supercell of 48 atoms whose images lie 11.8 Å apart. There, at one mean-value k-point, away from Γ, VASP relaxed 29 defect structures with PBEsol, and then, with r²SCAN+rVV10, the best at each charge that the defect held. A relaxation stops, often at its first step in the second functional, once it is predicted to gain under 4 meV more in the first or 8 meV in the second, and that gain is counted. One that runs out of steps may have up to 50 meV left. The size correction (after Kumagai and Oba) uses a static permittivity of 10.5 to 10.7 by axis.", "The remaining notes are on the crystal's structure and ground state.", "The gap in r²SCAN+rVV10 is typically 20 to 30% too narrow, by our tests.", "With spin–orbit coupling a gap in r²SCAN+rVV10 is usually too narrow, so it needn't be nearer the real one than the gap without."], "caution": "Some of these results are doubtful; see the notes after them.", "values": {"host_band_gap_eV": 1.69, "stable_charges": [1, 0, -1, -2], "transition_levels": [{"charges": "+1/0", "above_valence_band_eV": 0.36, "below_conduction_band_eV": 1.33}, {"charges": "0/-1", "above_valence_band_eV": 1.16, "below_conduction_band_eV": 0.53}, {"charges": "-1/-2", "above_valence_band_eV": 1.19, "below_conduction_band_eV": 0.5}], "formation_energy_with_fermi_level_at_valence_band_top_eV": {"+2": 1.2, "+1": 1.18, "0": 1.54, "-1": 2.69, "-2": 3.88}, "formation_energy_with_fermi_level_in_mid_gap_eV": 1.54, "growth_for_these_energies": {"favours_the_defect": "most", "chemical_potentials_from_elements_at_0_K_eV": {"Te": 0.0, "Zn": -1.07}, "in_equilibrium_with": ["the phases into which the crystal would decompose, in its place", "elemental Te", "solid ZnTe from the Materials Project"]}, "opposite_growth": {"chemical_potentials_from_elements_at_0_K_eV": {"Te": -1.03, "Zn": -0.04}, "in_equilibrium_with": ["the phases into which the crystal would decompose, in its place", "elemental Cd", "solid CdTe from the Materials Project", "solid ZnTe from the Materials Project"], "adds_to_formation_energy_eV": 2.07}, "unpaired_electrons": {"+1": 1, "0": 0, "-1": 1, "-2": 0}, "capture_of_a_carrier": {"charge_before": -1, "captures": "hole", "zero_phonon_line_eV": 1.16, "relaxation_energy_eV": 0.65, "mean_phonon_energy_meV": 10, "huang_rhys_factor": 68.3, "classical_barrier_to_nonradiative_capture_eV": 0.1, "emission_peak_if_radiative_eV": 0.5, "emission_width_at_300_K_eV": 0.43}}, "structure": {"cell": {"a": 4.446, "c": 21.933}, "sites": [["Cd", "3a", 0, 0, 0], ["Zn", "3a", 0, 0, 0.4977], ["Te", "3a", 0, 0, 0.128], ["Te", "3a", 0, 0, 0.6176]], "relaxed_in": "r²SCAN+rVV10", "starting_structure": "a calculated one from the Alexandria database"}, "ground_state": {"method": "r²SCAN+rVV10", "program": "our DFT code", "energy_above_hull_meV_per_atom": 21, "magnetic_order": "none"}, "notes_on_the_results": {"notes": ["Aligned by the mean electrostatic potential, HSE06's valence-band top lies 0.23 eV below r²SCAN+rVV10's, and its conduction-band bottom 0.22 eV above r²SCAN+rVV10's, whose gap is 1.23 eV with the supercell's settings. These values leave out spin–orbit coupling, which narrows the ground state's gap by 0.27 eV. Unless it is said below, a deep level stays put while those edges move, so its depth changes by that edge's shift.", "At a charge of +1, with one unpaired electron and 83% of the atoms' spin on two Te, it has 4 Te at 2.86 to 3.42 Å, where Zn had 4 Te at 2.63 to 2.69 Å, and lies 0.7 Å off the site. At a charge of 0, it has 3 Te at 2.86 to 2.96 Å, where Zn had 4 Te at 2.63 to 2.69 Å (of which 1 Te is now 3.71 Å away), and lies 1.0 Å off the site. At a charge of −1, with one unpaired electron and 58% of the atoms' spin on one Te, it has 3 Te at 2.85 to 3.29 Å, where Zn had 4 Te at 2.63 to 2.69 Å (of which 1 Te is now 3.78 Å away), and lies 1.3 Å off the site, and one Te atom has moved 1.0 Å away from the defect's site. At a charge of −2, it has 1 Zn at 2.69 Å, 2 Te at 2.81 to 3.27 Å and 1 Cd at 2.93 Å, where Zn had 4 Te at 2.63 to 2.69 Å (of which 2 Te are now 3.76 to 4.00 Å away), and lies 1.9 Å off the site, and one Te atom has moved 1.5 Å away from the defect's site, and two Te have formed a bond of 3.31 Å.", "At a charge of +2 it or the atoms near it can rearrange, but the best such structure that was found misses being stable by 0.03 eV where it comes nearest: it has 4 Te at 2.86 to 3.04 Å, where Zn had 4 Te at 2.63 to 2.69 Å.", "These energies put the crystal 21 meV per atom above its competing phases of other formulas, which is within the functional's error, so it is taken as level with them, which narrows the chemical potentials' range or fixes them.", "At a charge of −1 the defect can capture a hole from the valence-band top, which frees 1.16 eV. The atoms then move, by 13.0 amu^½ Å in mass-weighted distance, and give 0.65 eV to phonons, so the emission peaks at 0.50 eV. Of that relaxation, 0.05 eV is the correction for the cell's size, mostly for the ions' polarisation beyond it. The motion and its forces are only those within the cell. By the forces that set off that motion, the phonons' mean energy is 10 meV, and so the Huang–Rhys factor is 68. That makes the band 0.19 eV wide at half its height in the cold, and 0.43 eV at 300 K. The two states' parabolas cross 0.10 eV up, which is the classical barrier to capture without light. Any error in HSE06's gap passes into these energies. Stiff modes rule the phonons' mean energy, so the Huang–Rhys factor is a lower bound. In our tests in GaN, this method's emission peaks were 0.15 to 0.9 eV too low.", "The charge −1 is stable by only 0.02 eV, which is within this method's error, so it may not be stable at all. Only the nearest neighbours are listed, so longer bonds may be left out.", "The remaining notes are on the crystal's structure and ground state.", "Another structure of this formula, one from the Materials Project in space group I-42d, lies 18 meV per atom below the crystal."]}, "run_times": {"this_property": ["Our DFT code, r²SCAN single point, 2 runs (4 atoms): 6 s (108 k-points) and 7 s (338 k-points) on 4 vCPUs (AMD EPYC).", "Our DFT code, r²SCAN single point with band energies, 3 runs (4 atoms): from 4 s (108 k-points, bands at 3 k-points) to 15 s (196 k-points, bands at 4 k-points) on 4 vCPUs (AMD EPYC), summing to 27 s.", "Our DFT code, HSE06 single point (4 atoms, 108 k-points): 17 s on 16 vCPUs (AMD EPYC).", "Our DFT code, r²SCAN DFPT Γ-point phonons, permittivity and Born charges with their ground state (4 atoms, 196 k-points, 784-point k-mesh for the density and further k-points of its own for the field's response): 33 s on 16 vCPUs (AMD EPYC).", "pydefect, finite-size charge corrections, 28 runs: 2 to 4 s each on 4 vCPUs, summing to 86 s.", "Its runs, timed or not, include those on the perfect crystal, and any on an element, but not those behind its hull of competing phases."]}}